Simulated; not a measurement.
{"formula": "AgInSeS", "space_group": "Cc", "property": "point defect", "of": {"defect": "Sr on Ag's site"}, "method": {"name": "r²SCAN+rVV10 supercell at one k-point, searched from several starting structures in PBEsol, corrected for its size, and set against HSE06's band edges", "program": "VASP 6.6.1, with our DFT code for the band edges and the permittivity, and pydefect 0.10.1 for the correction", "known_error": "Twenty donors' levels were 0.15 eV from measured ones on average, but the seven deeper than 0.1 eV were 0.4 off and the worst 1.4; formation energies were 0.5 eV off for Schottky and Frenkel pairs, nearly all in halides, and a like calculation of neutral oxygen vacancies was 0.8 eV off."}, "notes": ["Charges from +1 to −1 were calculated, in a supercell of 48 atoms whose images lie 11.1 Å apart. There, at one mean-value k-point, away from Γ, VASP relaxed eight defect structures with PBEsol, and then, with r²SCAN+rVV10, the best at each charge that the defect held. A relaxation stops, often at its first step in the second functional, once it is predicted to gain under 4 meV more in the first or 8 meV in the second, and that gain is counted. One that runs out of steps may have up to 50 meV left. The size correction (after Kumagai and Oba) uses a static permittivity of 10.2 to 11.0 by axis.", "Only the nearest neighbours are listed, so longer bonds may be left out.", "The remaining notes are on the crystal's structure and ground state.", "r²SCAN+rVV10 puts Cu's and Ag's filled d levels too high, so such a compound's gap is typically 0.6 to 1.1 eV too narrow, and can close."], "caution": "Some of these results are doubtful; see the notes after them.", "structure": {"cell": {"a": 8.453, "b": 8.481, "c": 7.111, "beta": 126.01}, "sites": [["Ag", "4a", 0, 0.1519, 0], ["In", "4a", 0.0113, 0.3753, 0.504], ["Se", "4a", 0.1328, 0.1187, 0.746], ["S", "4a", 0.1329, 0.3884, 0.2602]], "relaxed_in": "r²SCAN+rVV10", "starting_structure": "a calculated one from the Open Quantum Materials Database"}, "values": {"host_band_gap_eV": 1.22, "stable_charges": [1, 0], "transition_levels": [{"charges": "+1/0", "above_valence_band_eV": 1.21, "below_conduction_band_eV": 0.01, "kind": "shallow donor"}], "formation_energy_with_fermi_level_at_valence_band_top_eV": {"+1": 0.45, "0": 1.65}, "formation_energy_with_fermi_level_in_mid_gap_eV": 1.06, "growth_for_these_energies": {"favours_the_defect": "most", "chemical_potentials_from_elements_at_0_K_eV": {"Sr": -4.58, "Ag": 0.0}, "in_equilibrium_with": ["elemental Ag", "solid AgInSe₂ from the Materials Project", "solid SrIn₂S₄ from the Materials Project"]}}, "ground_state": {"method": "r²SCAN+rVV10", "program": "our DFT code", "energy_above_hull_meV_per_atom": 5, "magnetic_order": "none"}, "notes_on_the_results": {"notes": ["Aligned by the mean electrostatic potential, HSE06's valence-band top lies 0.39 eV below r²SCAN+rVV10's, and its conduction-band bottom 0.23 eV above r²SCAN+rVV10's, whose gap is 0.60 eV with the supercell's settings. Unless it is said below, a deep level stays put while those edges move, so its depth changes by that edge's shift.", "The level (+1/0) is shallow: no deeper state of its electron was found by a search that began in PBEsol, and a hydrogen-like model with a calculated band mass of 0.12 free-electron masses binds it by roughly 0.015 eV.", "At a charge of +1, it has 2 S at 2.80 Å and 2 Se at 2.92 Å, where Ag had 2 S at 2.50 to 2.54 Å and 2 Se at 2.64 to 2.70 Å.", "These energies put the crystal 5 meV per atom above its competing phases of other formulas, which is within the functional's error, so it is taken as level with them, which narrows the chemical potentials' range or fixes them.", "At a charge of −1 the extra electrons spread widely from each of the search's usual starting structures that settled in PBEsol, whose conduction band lies too low. So four distorted starting structures were relaxed again at a k-point where that band lies 0.54 eV higher. The lowest structure that kept those electrons localised gave no such state back at the usual k-point, with its atoms held. A DX centre isn't ruled out."]}, "run_times": {"this_property": ["Our DFT code, r²SCAN single point, 2 runs (8 atoms): 11 s (48 k-points) and 23 s (200 k-points) on 4 vCPUs (AMD EPYC).", "Our DFT code, r²SCAN single point with band energies (8 atoms, 120 k-points, bands at 172 k-points): 20 s on 16 vCPUs (AMD EPYC).", "Our DFT code, r²SCAN single point with band energies, 2 runs (8 atoms): 12 s (100 k-points, bands at 4 k-points) and 19 s (120 k-points, bands at 5 k-points) on 4 vCPUs (AMD EPYC).", "Our DFT code, HSE06 single point with band energies (8 atoms, 75 k-points, bands at 1 k-point): 78 s on 16 vCPUs (AMD EPYC).", "Our DFT code, r²SCAN DFPT Γ-point phonons, permittivity and Born charges with their ground state (8 atoms, 200 k-points, further k-points of its own for the field's response): 2.6 min on 16 vCPUs (AMD EPYC).", "pydefect, finite-size charge corrections, 8 runs: 2 to 4 s each on 4 vCPUs, summing to 21 s.", "Its runs, timed or not, include those on the perfect crystal, and any on an element, but not those behind its hull of competing phases."]}}